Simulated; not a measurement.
{"formula": "NiVO4", "space_group": "Imma", "property": "relaxed structure and formation energy", "method": {"name": "r²SCAN+U (U = 2.4 eV on Ni and 1 eV on V)", "program": "dft", "known_error": "On oxides and halides with a U in our tests, it missed measured formation enthalpies by 0.03 eV per atom and volumes by 1% on average. Its competing phases and elements may have used any of our builds. Put on one zero, their energies agreed within 0.13 meV per atom in nine of ten, but about one magnetic run in fifty ended in another state."}, "notes": ["A learned potential took the relaxation's first steps, and DFT finished it. No distortion of lower symmetry was looked for, except any that an order of spins or orbitals brings, so the crystal may be unstable against one.", "The hull is built from a list of measured and predicted phases of these elements, in the same method. Most of those were relaxed by a learned potential and then loosely by DFT, which in a few left the potential's cell as it was.", "The energies of the metals with a U, and of O₂, F₂ and Cl₂, each have a shift that is fitted to measured formation enthalpies.", "A label such as O1 counts that element's sites, in the structure's order.", "The formation energy is relative to Ni's fitted energy, V's fitted energy and O₂'s fitted energy.", "Its gap is called direct or indirect in the zone of the magnetic cell, which is twice as large as the crystal's primitive cell and folds its bands.", "In our tests on oxides, the gap in r²SCAN with a U missed measured ones by 0.5 eV on average, and was about as often too wide as too narrow.", "r²SCAN+U can choose the wrong magnetic order, or give one to a crystal that really has none."], "caution": "Some of these results are doubtful; see the notes after them.", "values": {"formation_energy_eV_per_atom": -1.693, "energy_above_hull_meV_per_atom": 128, "band_gap_eV": 0.61, "gap_is_direct": false, "least_direct_gap_eV": 0.69, "density_g_per_cm3": 4.86, "volume_Å3_per_atom": 9.88, "magnetic_order": "antiferromagnetic", "kind_of_order_is_decided_in_this_method": true, "net_moment_μB_per_formula_unit": 0.0, "dimensions_of_bonding": 3, "is_polar": false, "nearest_neighbours_Å": {"V–O": 1.68, "Ni–O": 1.87}, "neighbours": {"Ni": "6 O (4 at 1.87 and 2 at 2.12 Å) [NiO₆ octahedron, uneven bonds, angles 80 to 100°]", "V": "6 O (2 at 1.68, 2 at 1.88 and 2 at 2.17 Å, the nearest two 107° apart) [VO₆ octahedron, uneven bonds, angles 82 to 107°]", "O1": "2 Ni at 1.87 Å and 1 V at 1.88 Å", "O2": "2 V at 1.68 and 2.17 Å and 1 Ni at 2.12 Å"}, "shortest_distances_of_other_pairs_Å": {"Ni–Ni": 2.85, "V–V": 2.91, "Ni–V": 3.38}, "lowest_mixture_of_other_formulas": [{"formula": "Ni2V2O7", "space_group": "P2_1/c", "share_of_atoms": 0.917, "formation_energy_eV_per_atom": -1.987, "structure_is_from": "the Materials Project"}, {"formula": "O2", "share_of_atoms": 0.083}], "energy_above_that_mixture_meV_per_atom": 128}, "structure": {"cell": {"a": 5.709, "b": 6.11, "c": 6.8}, "sites": [["Ni", "4c", 0.25, 0.25, 0.25], ["V", "4e", 0, 0.25, 0.7082], ["O", "8h", 0, 0.0521, 0.238], ["O", "8i", 0.2371, 0.25, 0.5619]], "relaxed_in": "r²SCAN+U (U = 2.4 eV on Ni and 1 eV on V)", "before_relaxation": {"source": "a calculated one from the Alexandria database", "space_group": "Imma", "cell": {"a": 5.788, "b": 6.221, "c": 6.905}, "sites": [["Ni", "4c", 0.25, 0.25, 0.25], ["V", "4e", 0, 0.25, 0.7144], ["O", "8h", 0, 0.0524, 0.2387], ["O", "8i", 0.2399, 0.25, 0.5645]]}}, "notes_on_the_results": {"notes": ["Through its 6 O, Ni shares edges with 2 Ni, and corners with 8 V. Through its 6 O, V shares edges with 2 V, and corners with 8 Ni.", "Another structure of this formula, one built by analogy with a form of NiCrO₄, in space group Cmcm, lies 3 meV per atom above the crystal, which counts as a tie, and its volume is about 13% larger.", "Occupations of the d shells' natural orbitals, out of 1 for each spin, with U = 2.4 eV on Ni and 1 eV on V: Ni, majority 1.00 × 2, 0.99, 0.98, 0.59 and minority 0.99 × 3, 0.36, 0.19; V, 0.38, 0.36, 0.29 × 2, 0.27 in both spins.", "The electrons with a U may settle in several states, and this is the lowest that a search found in this cell."]}, "run_times": {"relaxation_and_ground_state": ["The learned potential PET-OMat, first guess at the structure, which DFT may not use (12 atoms): 12 s on 4 vCPUs (Intel Xeon).", "r²SCAN+U single point, 13 runs: from 9 s (12 atoms, 192 k-points, light settings) to 34 s (12 atoms, 360 k-points, spin-polarised) on 4 vCPUs (AMD EPYC), summing to 3.4 min.", "r²SCAN+U single point, 9 runs (spin-polarised): from 10 s (24 atoms, 96 k-points, light settings) to 25 s (24 atoms, 192 k-points) on 16 vCPUs (AMD EPYC), summing to 2.4 min.", "r²SCAN+U search for the lowest filling of the orbitals, 3 runs (spin-polarised, light settings): from 18 s (24 atoms, 16 k-points) to 30 s (12 atoms, 3×3×3 k-mesh) on 4 vCPUs (AMD EPYC), summing to 69 s.", "r²SCAN+U relaxation, 2 runs (spin-polarised): 25 s (12 atoms, 7×7×7 k-mesh, 8 steps) and 33 s (24 atoms, 192 k-points, 5 steps) on 16 vCPUs (AMD EPYC).", "r²SCAN+U single point with band energies, 2 runs (24 atoms, 192 k-points, spin-polarised): 27 s (bands at 10 k-points) and 46 s (bands at 161 k-points) on 16 vCPUs (AMD EPYC).", "Together these used 92 vCPU-minutes."]}}